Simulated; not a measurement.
{"formula": "V3S2", "space_group": "I4/mmm", "property": "electron–phonon coupling and superconductivity", "method": {"name": "An attempt at harmonic phonons and their coupling to the electrons by linear response in r²SCAN, without spin–orbit coupling, and then at the isotropic Eliashberg equations, with an assumed μ* of 0.13, the conventional value (arXiv:cond-mat/9604124), which we take at the phonons' root mean square energy", "program": "dft", "known_error": "In our tests on 39 superconductors it gave 0.3 to 5.5 times the measured transition temperature, and typically 1.3 times, on 20 its λ was typically 1.5 times the value inferred from experiment, and a few metals that hardly superconduct, or don't, got transitions of up to 12 K."}, "notes": ["Spin fluctuations are left out, and if they are strong here they would lower the transition, or remove it.", "In our test, V and two compounds of Ni got three to five times their measured transitions, and other crystals that are rich in V, Cr or Ni may too.", "The second relaxation and the linear response have no dispersion forces.", "The remaining notes are on the crystal's structure and ground state.", "r²SCAN+rVV10 can give a metal moments that are too large, or that the real one lacks, and can choose the wrong order."], "caution": "Some of these results are doubtful; see the notes after them.", "values": {"electron_phonon_coupling_lambda": null, "superconducting_temperature_K": null}, "structure": {"cell": {"a": 3.115, "c": 15.376}, "sites": [["V", "2a", 0, 0, 0], ["V", "4e", 0, 0, 0.4011], ["S", "4e", 0, 0, 0.1603]], "relaxed_in": "r²SCAN+rVV10", "starting_structure": "a guess, made by putting other elements into a known structure and scaling its cell"}, "ground_state": {"method": "r²SCAN+rVV10", "program": "dft", "energy_above_hull_meV_per_atom": 211, "magnetic_order": "antiferromagnetic", "kind_of_order_is_decided_in_this_method": false}, "notes_on_the_results": {"notes": ["No value is given. The ground state has moments, which a run in PBEsol didn't keep, and this calculation is of the crystal without them.", "The run's numbers follow all the same. They may be far off.", "The DFT code relaxed the crystal again in r²SCAN, where its volume is 1.5% larger, its cell's proportions change by 4% and its atoms move by up to 0.10 Å. Linear response gave its harmonic phonons and their coupling to the electrons, on a mesh that stands for a supercell 14 Å wide. The electrons' smearing of 0.4 eV, with which the phonons were calculated, can hide a weak charge-density wave. For the sums over the Fermi surface, the phonons and their coupling were interpolated onto a much denser mesh.", "Coupling: λ = 0.53, with 0.61 states per eV per atom at r²SCAN's Fermi level. The phonons that couple have a logarithmic mean of 23.7 meV and a root mean square of 27.4 meV, so λ⟨ω²⟩ = 398 meV². That product goes inversely as the mass of the atoms that move, so it weighs light atoms most, and compares the strength of scattering only between crystals of like masses. The highest phonon is 51.0 meV.", "Phonons under 24.8 meV give half of λ. By wavevector, the 39% of the zone that couples most strongly gives half. The three lowest of the 15 branches give 30%. By the atoms that move, V gives 0.34 and S gives 0.19.", "Transition: the isotropic Eliashberg equations give 2.3 K with an assumed repulsion of μ* = 0.13 at the phonons' root mean square energy, 3.8 K with 0.10 and 1.3 K with 0.16. McMillan's formula gives 2.6 K, and Allen and Dynes's 2.7 K.", "The anisotropic equations, which let the gap vary over the Fermi surface as it can in a clean crystal, and follow the density of states away from the Fermi level, give 3.3 K. At a quarter of that temperature, the middle 90% of the states at the Fermi level have gaps of 0.19 to 0.64 meV, a spread of 107% of their mean.", "The coupling makes the electrons 1 + λ = 1.53 times as heavy, and with that their heat capacity over the temperature is γ = 11.01 mJ/(mol K²) per formula unit. The bands alone give a plasma energy of E = 3.8 eV and a Fermi speed of v = 0.37 × 10⁶ m/s, in the mean over directions. Without defects, the London penetration depth is then ħc√(1 + λ)/E = 64 nm. Mitrović's fit gives a superconducting gap of Δ = 0.353 meV for the isotropic transition, and so a coherence length of ħv/(πΔ(1 + λ)) = 144 nm.", "With an eighth of the points on the mesh for the Fermi surface, λ comes out 3% lower, and the transition 0.3 K lower. The full mesh's density of states is within 3% of the converged one. The phonons' own mesh wasn't refined. The phonons were calculated directly at none of the wavevectors that would double the primitive cell, so an instability there could be missed.", "The remaining notes are on the crystal's structure and ground state.", "The magnetic order is undecided, since the lowest states are too close to rank with confidence."]}, "run_times": {"this_property": ["r²SCAN single point (5 atoms, 128 k-points): 4 s on 4 vCPUs (AMD EPYC).", "r²SCAN relaxation, 2 runs (5 atoms): 9 s (576 k-points, 7 steps) and 9 s (1,152 k-points, 3 steps) on 4 vCPUs (AMD EPYC).", "r²SCAN DFPT electron–phonon coupling with its ground state, Boltzmann resistivity and Eliashberg equations (5 atoms, 200 k-points, 25-point q-mesh, 5,400-point fine k- and q-mesh): 21 min on 16 vCPUs (AMD EPYC).", "Together these used 5.5 vCPU-hours."]}}